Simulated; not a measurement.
{"formula": "CsTaWO6", "space_group": "Imma", "property": "phonon spectrum", "method": {"name": "harmonic phonons by finite displacements in r²SCAN", "program": "Our DFT code for the forces and phonopy 4.13 for the interpolation, with our own scripts for the force constants and sums", "known_error": "In our tests of r²SCAN, 11 of 136 crystals with a measured structure had an imaginary mode, and in 7 crystals whose lowest mode was at 20i to 73i cm⁻¹, VASP's lay within 9 cm⁻¹ of it."}, "notes": ["The force constants are from frozen waves at 5 distinct wavevectors, on a superlattice that is at least 14 Å across.", "The LO–TO splitting is from Born charges and ε∞ found by perturbation theory in our DFT code with r²SCAN.", "The zone's boundary is listed only where a wave doubles the cell.", "The dispersion's lines are in the reciprocal axes of the conventional cell, and run from Γ up to the wave that doubles the primitive cell. A point with * is interpolated, which is least sure for the lowest branches, and can make a real mode imaginary. At ζ = 0 the longitudinal modes have their shift for that direction.", "A negative frequency is an imaginary one.", "Wavevectors q are in the reciprocal axes of the conventional cell.", "The values leave out spin–orbit coupling.", "The remaining notes are on the crystal's structure and ground state.", "In a wide-gap oxide of Ti, V, Nb, Ta, Mo or W, the gap in r²SCAN is typically 0 to 15% below the measured edge of absorption, by our tests.", "With spin–orbit coupling a gap in r²SCAN is usually too narrow, so it needn't be nearer the real one than the gap without."], "caution": "Some of these results are doubtful; see the notes after them.", "values": {"has_imaginary_modes": true, "most_imaginary_frequency_cm-1": -152, "most_imaginary_at": "Γ", "highest_frequency_cm-1": 959, "optical_frequencies_at_gamma_cm-1": [-152, -43, -42, -39, -24, 42, 44, 45, 49, 49, 50, 85, 148, 149, 169, 201, 219, 221, 233, 244, 291, 294, 307, 308, 308, 308, 322, 325, 345, 358, 363, 376, 412, 431, 437, 458, 459, 463, 524, 525, 552, 558, 560, 567, 569, 647, 660, 660, 930, 944, 957], "frequencies_at_zone_boundary_cm-1": {"q = (0, 0, 1)": [-139, 31, 36, 41, 45, 45, 48, 48, 56, 105, 123, 125, 131, 140, 150, 150, 161, 202, 222, 225, 242, 260, 262, 266, 269, 274, 289, 290, 337, 348, 356, 377, 400, 406, 407, 426, 431, 433, 463, 464, 476, 485, 497, 525, 613, 616, 616, 627, 644, 652, 889, 899, 930, 955], "q = (0, 1/2, 1/2)": [-137, -37, -17, 36, 37, 42, 47, 48, 53, 68, 95, 106, 131, 138, 140, 140, 142, 188, 192, 209, 256, 264, 266, 274, 277, 289, 290, 300, 317, 327, 356, 364, 379, 381, 418, 424, 434, 439, 445, 450, 491, 496, 530, 542, 567, 615, 616, 636, 638, 654, 839, 921, 939, 956], "q = (1/2, 0, 1/2)": [-38, -20, 37, 39, 41, 42, 47, 48, 53, 72, 105, 127, 133, 137, 137, 138, 149, 206, 209, 223, 227, 244, 268, 274, 278, 282, 299, 302, 316, 322, 359, 376, 391, 396, 422, 424, 430, 432, 434, 447, 495, 495, 511, 544, 559, 617, 624, 636, 638, 660, 843, 930, 936, 949], "q = (1/2, 1/2, 0)": [-28, -28, 37, 37, 45, 45, 48, 48, 68, 68, 128, 128, 129, 129, 151, 151, 181, 181, 221, 221, 250, 250, 272, 272, 278, 278, 286, 286, 340, 340, 362, 362, 403, 403, 421, 421, 425, 425, 462, 462, 480, 480, 527, 527, 612, 612, 618, 618, 650, 650, 890, 890, 945, 945]}, "dispersion_cm-1": {"(ζ, 0, 0)": {"ζ = 0": [-77, -42, -39, -24, 0, 0, 0, 42, 44, 45, 49, 49, 50, 85, 148, 149, 167, 201, 219, 221, 231, 233, 244, 294, 307, 308, 308, 308, 316, 322, 345, 358, 363, 376, 412, 431, 437, 458, 459, 463, 467, 524, 525, 552, 558, 567, 569, 647, 660, 660, 803, 930, 944, 957], "ζ = 1/2*": [35, 36, 38, 41, 46, 47, 50, 73, 85, 85, 90, 122, 126, 144, 145, 152, 155, 197, 216, 220, 238, 242, 258, 275, 284, 292, 294, 296, 304, 318, 372, 378, 385, 394, 401, 426, 437, 438, 440, 467, 472, 501, 510, 542, 570, 600, 613, 637, 653, 654, 842, 929, 932, 953], "ζ = 1": [-139, 31, 36, 41, 45, 45, 48, 48, 56, 105, 123, 125, 131, 140, 150, 150, 161, 202, 222, 225, 242, 260, 262, 266, 269, 274, 289, 290, 337, 348, 356, 377, 400, 406, 407, 426, 431, 433, 463, 464, 476, 485, 497, 525, 613, 616, 616, 627, 644, 652, 889, 899, 930, 955]}, "(0, ζ, 0)": {"ζ = 0": [-152, -43, -42, -24, 0, 0, 0, 11, 43, 44, 47, 49, 49, 50, 148, 149, 169, 201, 205, 219, 233, 233, 244, 291, 294, 307, 308, 308, 318, 322, 325, 345, 358, 363, 412, 431, 437, 458, 459, 463, 467, 524, 552, 553, 560, 567, 569, 647, 660, 660, 809, 930, 944, 957], "ζ = 1/2*": [-135, 34, 37, 43, 46, 48, 50, 65, 79, 82, 84, 96, 129, 141, 148, 152, 155, 178, 195, 211, 245, 258, 273, 276, 279, 291, 295, 307, 312, 318, 336, 370, 374, 385, 424, 426, 431, 440, 443, 462, 479, 500, 537, 540, 579, 597, 610, 633, 644, 655, 843, 907, 947, 956], "ζ = 1": [-139, 31, 36, 41, 45, 45, 48, 48, 56, 105, 123, 125, 131, 140, 150, 150, 161, 202, 222, 225, 242, 260, 262, 266, 269, 274, 289, 290, 337, 348, 356, 377, 400, 406, 407, 426, 431, 433, 463, 464, 476, 485, 497, 525, 613, 616, 616, 627, 644, 652, 889, 899, 930, 955]}, "(0, 0, ζ)": {"ζ = 0": [-152, -43, -42, -39, 0, 0, 0, 43, 44, 45, 49, 49, 50, 85, 148, 149, 169, 201, 219, 221, 223, 233, 244, 291, 299, 307, 308, 308, 317, 322, 325, 358, 363, 376, 411, 431, 432, 458, 459, 463, 470, 524, 525, 558, 560, 567, 569, 647, 660, 660, 807, 930, 944, 957], "ζ = 1/2*": [-137, 31, 36, 41, 42, 47, 48, 48, 64, 72, 82, 90, 101, 113, 146, 150, 171, 182, 215, 227, 230, 246, 267, 280, 282, 291, 293, 303, 322, 326, 349, 356, 382, 391, 410, 416, 445, 450, 453, 459, 471, 511, 514, 545, 584, 585, 589, 648, 651, 661, 833, 929, 936, 957], "ζ = 1": [-139, 31, 36, 41, 45, 45, 48, 48, 56, 105, 123, 125, 131, 140, 150, 150, 161, 202, 222, 225, 242, 260, 262, 266, 269, 274, 289, 290, 337, 348, 356, 377, 400, 406, 407, 426, 431, 433, 463, 464, 476, 485, 497, 525, 613, 616, 616, 627, 644, 652, 889, 899, 930, 955]}}, "density_of_states": {"bin_width_cm-1": 50, "percent_of_modes": [12, 6, 8, 5, 6, 12, 5, 6, 8, 6, 4, 3, 6, 2, 0, 0, 1, 1, 4, 2], "percent_imaginary": 1.9}, "mean_frequency_cm-1": null, "zero_point_energy_meV_per_atom": null, "vibrational_entropy_J_per_K_mol_atoms": null, "isochoric_heat_capacity_J_per_K_mol_atoms": null}, "structure": {"cell": {"a": 7.31, "b": 7.376, "c": 10.401}, "sites": [["Cs", "4e", 0, 0.25, 0.6276], ["Ta", "4a", 0, 0, 0], ["W", "4c", 0.25, 0.25, 0.25], ["O", "4e", 0, 0.25, 0.3075], ["O", "4e", 0, 0.25, 0.9366], ["O", "16j", 0.1895, 0.0686, 0.1275]], "relaxed_in": "r²SCAN", "starting_structure": "a calculated one from the Materials Project"}, "ground_state": {"method": "r²SCAN", "program": "our DFT code", "energy_above_hull_meV_per_atom": 7, "magnetic_order": "none"}, "notes_on_the_results": {"notes": ["There are imaginary modes at 5 of the 5 wavevectors that were calculated. The lowest calculated mode is 152i cm⁻¹ at Γ. It has 50% of its kinetic energy on O and 46% on W, and moves the atoms mostly along a. O moves furthest. So the crystal would distort at 0 K, unless zero-point motion prevents it. Heat can make such a structure stable, which harmonic phonons can't show.", "The optical frequencies at Γ are without the shift of the longitudinal modes, which takes none above the highest.", "The sums over the modes don't count as values, since they need every mode to be real. With every imaginary mode, which is 1.9% of all, taken as a real one of the same size, the sums over the zone give a mean frequency of 341 cm⁻¹, a zero-point energy of 63.4 meV per atom, and at 298 K an entropy of 24.8 and a heat capacity of 19.3 J/(K·mol of atoms). The lowest gap in the spectrum runs from 661 to 803 cm⁻¹.", "The remaining notes are on the crystal's structure and ground state.", "The crystal lies 7 meV per atom above another structure of this formula, one from our own calculations in space group Ima2."]}, "run_times": {"this_property": ["Our DFT code, r²SCAN single point (18 atoms, 4×4×4 k-mesh): 26 s on 4 vCPUs (Intel Xeon).", "Our DFT code, r²SCAN single point, 77 runs: from 6 s (18 atoms, 4×4×4 k-mesh) to 54 s (36 atoms, 32 k-points) on 16 vCPUs, summing to 31 min.", "Our DFT code, r²SCAN DFPT permittivity and Born charges with their ground state (18 atoms, 45 k-points, further k-points of its own for the field's response): 17 s on 16 vCPUs (AMD EPYC).", "phonopy, phonon spectrum and thermal properties from given force constants (18 atoms): 5 s on 4 vCPUs (AMD EPYC).", "phonopy, phonon density of states from given force constants (18 atoms): 3 s on 4 vCPUs (AMD EPYC).", "phonopy, phonon dispersion from given force constants (18 atoms): 2 s on 4 vCPUs (Intel Xeon).", "Together these used 8.3 vCPU-hours."]}}